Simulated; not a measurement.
{"formula": "Ag2MnSb2S6", "space_group": "C2/m", "property": "lattice thermal conductivity", "of": {"temperature_K": 600}, "method": {"name": "the phonons' Boltzmann equation with three-phonon, four-phonon and isotope scattering but none by electrons or spins, and wave-like tunnelling between branches, on forces from r²SCAN", "program": "The DFT code, phono3py 4.13 and FourPhonon 1.3, with our own scripts for the force constants", "known_error": "In our tests near 300 K, some in PBEsol, crystals that were too anharmonic for this method or had imaginary modes came out at 0.3 to 4 times the measured value."}, "notes": ["The crystal is taken as perfectly ordered, and any mixing of its elements on one kind of site, as in a solid solution, would usually lower the conductivity, and greatly if their masses differ widely.", "The forces are those of the antiferromagnetic state that was calculated, at 0 K. Heat that the spins carry is left out, and so is their scattering of phonons. That scattering would lower the lattice's part, above all where the spins are disordered. In r²SCAN the crystal has no gap, or one of under 0.1 eV. Heat that electrons carry, which is most of a good metal's, is left out, and so is their scattering of phonons. In our test, InAs, InSb and black phosphorus, whose calculated gaps are under 0.1 eV, came within 13% of their measured conductivities. Cu, TiC and θ-TaN came within 15% of the lattice's part in published calculations that have that scattering, but W was 4 times as high. Al was about 2 to 3.5 times as high as published even without it. TiN, HfN, TaC and NbC, which were checked for their high values, were 4 to 9 times as high as published lattice parts.", "An element's sites are numbered in the order in which the structure lists them.", "The supercells' electrons are smeared by 0.2 eV, which weakens any anomaly that comes from the Fermi surface.", "Wavevectors q are in the reciprocal axes of the conventional cell.", "The values leave out spin–orbit coupling.", "The remaining notes are on the crystal's structure and ground state.", "Without a U, r²SCAN can turn an insulating sulfide or selenide with moments into a metal, as r²SCAN did GaV₄S₈ in our tests, though most such metals had no gap in HSE06 either.", "r²SCAN can give a metal moments that are too large, or that the real one lacks, and can choose the wrong order."], "caution": "Some of these results are doubtful; see the notes after them.", "values": {"conductivity_W_per_m_K": null}, "structure": {"cell": {"a": 6.518, "b": 11.266, "c": 6.712, "beta": 109.91}, "sites": [["Ag", "4g", 0, 0.1695, 0], ["Mn", "2c", 0, 0, 0.5], ["Sb", "4h", 0, 0.333, 0.5], ["S", "4i", 0.2296, 0, 0.2616], ["S", "8j", 0.243, 0.1661, 0.7348]], "relaxed_in": "r²SCAN", "starting_structure": "a calculated one from the Alexandria database"}, "ground_state": {"method": "r²SCAN", "program": "dft", "energy_above_hull_meV_per_atom": 56, "magnetic_order": "antiferromagnetic", "kind_of_order_is_decided_in_this_method": false}, "notes_on_the_results": {"notes": ["The conductivity isn't settled, since in displacements as large as thermal motion's at 600 K the cubic forces are 32.5% of the harmonic ones, and we trust force constants of the lattice at rest only up to 30%. The fitted force constants give no imaginary phonon.", "Its phonons' widths are on average 18.1% of their frequencies, counting none as over 100%, where we trust this perturbation theory only up to 8%. The solution itself came to 0.69 W/(m K), as a mean over directions. That and the figures below may be far off, and count as no values. In our tests, crystals that were too anharmonic mostly came out at 0.4 to 0.9 times their measured conductivities, but CuI at 4 times. The force constants were fitted to the forces in 64 randomly displaced supercells, without the long-range forces of Born charges, which need a gap.", "By direction, the solution came to 0.84 W/(m K) along a, 0.69 along b and 0.55 along c, and its principal values are 0.53, 0.69 and 0.84. The lowest lies 8° from the normal to a and b.", "The heat capacity is 1.94 MJ/(m³ K). In displacements as large as classical thermal motion's, the cubic forces are 32% of the harmonic ones. The strongest bonds set that figure, which says little of a loosely held atom. Over all the modes, most of which carry little heat, the phonons' widths are on average 18.1% of their frequencies. Four-phonon collisions make 19% of the scattering of those that carry the heat.", "Half of the heat is carried by phonons below 40 cm⁻¹, and nine tenths below 159, in a spectrum that reaches 285. Half is carried by free paths of over 3.0 nm, in modes that hold 1.1% of the heat capacity. Half is carried by phonons that are faster than 2.0 km/s, and half by those that live longer than 1.5 ps. These medians follow whichever modes still carry the heat, so more scattering can raise them.", "By frequency, in steps of 20 cm⁻¹ from zero, the shares of the heat are 13, 37, 19, 6, 4, 5, 3, 3, 3 and 2%, with 5% above 200. By branch, counted from the lowest at each wavevector, the first 6 carry 18, 28, 24, 1, 1 and 2%, and the other 27 together 26%.", "These are the 8 modes with the largest shares of the heat on this mesh of 810 wavevectors, each with its number of equivalent wavevectors, its frequency, speed and lifetime, and their joint share: branch 3 at q = (1/9, 0, 0), ×2, 26 cm⁻¹, 4.2 km/s, 8.4 ps, 3.7%; branch 3 at q = (0, 0, 1/9), ×2, 23 cm⁻¹, 3.9 km/s, 9.4 ps, 3.5%; branch 2 at q = (0, 1/5, 1/9), ×4, 19 cm⁻¹, 2.2 km/s, 13 ps, 2.8%; branch 3 at q = (0, 1/5, 0), ×2, 26 cm⁻¹, 4.2 km/s, 5.1 ps, 2.4%; branch 2 at q = (1/9, 0, −1/9), ×2, 15 cm⁻¹, 2.2 km/s, 19 ps, 2.3%; branch 2 at q = (1/9, 1/5, 0), ×4, 21 cm⁻¹, 2.4 km/s, 7.4 ps, 1.8%; branch 3 at q = (1/9, 1/5, −1/9), ×4, 36 cm⁻¹, 3.7 km/s, 2.9 ps, 1.8%; branch 3 at q = (1/9, 1/5, 0), ×4, 36 cm⁻¹, 3.9 km/s, 2.5 ps, 1.6%. The modes nearest Γ also stand for the longer waves that the mesh misses, so their shares, and those of the lowest frequencies, depend on the mesh. The four-phonon rates are sampled at random, so the lifetime and share of a mode that is scattered mostly that way can be far off.", "It would be 11% higher without four-phonon scattering, the same with one isotope of each element, and the same by relaxation times. Tunnelling between modes gives 54% of it, or 0.37 W/(m K), which is left out of the shares of the heat above. Our own correction for the longest sound waves, which phono3py's mesh samples poorly, gives 6% of the conductivity. In grains of 100 nm, whose walls scatter every phonon, it is 0.66 W/(m K), or 96% as much. That includes 0.37 W/(m K) of tunnelling, which was calculated again with the walls' scattering added to the modes' widths. Of the heat in those grains, tunnelling aside, half is carried below 44 cm⁻¹ and nine tenths below 163, and the lowest three branches carry 67%. With tunnelling, the conductivity within such a grain is 0.80 W/(m K) along a, 0.67 along b and 0.52 along c. Tunnelling isn't calculated again for the mean values without four-phonon scattering and with one isotope of each element, but is held at 0.37 W/(m K).", "By the fitted force constants, the lowest optical mode at Γ is 63 cm⁻¹, moving the atoms mostly along a, with 90% of its kinetic energy on Ag; and the lowest mode of the waves that double the cell, at q = (0, 0, 1/2), is 34 cm⁻¹, moving the atoms mostly along b, with 53% of its kinetic energy on Sb and 40% on S (25% on S2 and 14% on S1). Under 40 cm⁻¹ the fit can be off by tens of cm⁻¹, and can hide a weak instability. A mode can be low because its atoms are heavy, so these shares needn't show which atom is held most loosely.", "At 600 K its phonons are strongly damped. Heat then also shifts their frequencies, which is left out, and can change the value by a third or more.", "A separate calculation of its harmonic spectrum, by frozen waves, found no imaginary mode at its own wavevectors.", "The remaining notes are on the crystal's structure and ground state.", "The magnetic order is undecided, since the lowest states are too close to rank with confidence."]}, "run_times": {"this_property": ["Drawing of randomly displaced supercells: 2 s on 4 vCPUs (Intel Xeon).", "r²SCAN single point, 68 runs (spin-polarised): from 50 s (66 atoms, 16 k-points) to 6.1 min (110 atoms, 16 k-points) on 16 vCPUs, summing to 2.3 h.", "phono3py and FourPhonon, phonon Boltzmann transport with three-phonon scattering and randomly sampled four-phonon processes, after a fit of force constants to given forces (11 atoms, 810 three-phonon q-points): 5.7 min on 16 vCPUs (Intel Xeon).", "Together these used 39 vCPU-hours."]}}